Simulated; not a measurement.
{"formula": "TlLaSnCl6", "space_group": "P-31c", "property": "Mössbauer parameters", "of": {"nucleus": "119Sn"}, "method": {"name": "r²SCAN+rVV10", "program": "dft", "known_error": "In our tests its isomer shifts missed 27 measured ones by 0.12 mm/s on average, and its splittings were typically a quarter off, and too large for tin(II)."}, "notes": ["The parameters are for atoms at rest. Velocities are for the γ ray of 23.87 keV. The splitting has the sign of eQVzz, for the excited level's tabulated quadrupole moment Q of −132 mb (Stone, IAEA, INDC(NDS)-0833, 2021).", "The isomer shift is against CaSnO₃ or SnO₂, from the density at the nucleus by a straight line that is fitted to the measured shifts of 27 sites. How well it ranks similar crystals hasn't been tested.", "Spin–orbit coupling is left out, which can move the gradients at and beside Tl and Sn. In our tests it moved some heavy elements' by next to nothing, and Bi's in Bi₂Se₃ by over half.", "The remaining notes are on the crystal's structure and ground state.", "Without spin–orbit coupling, the gap in r²SCAN+rVV10 of a halide of Tl or Pb is typically about 10% too narrow."], "values": {"sites": {"Sn": {"isomer_shift_mm_per_s": 4.36, "quadrupole_splitting_mm_per_s": -0.12, "Vzz_1e21_V_per_m2": 1.47, "asymmetry": 0, "Vzz_axis": "along c"}}}, "structure": {"cell": {"a": 7.417, "c": 12.648}, "sites": [["Tl", "2b", 0, 0, 0], ["La", "2c", "1/3", "2/3", 0.25], ["Sn", "2d", "2/3", "1/3", 0.25], ["Cl", "12i", 0.0036, 0.3682, 0.1288]], "relaxed_in": "r²SCAN+rVV10", "starting_structure": "a calculated one from the Alexandria database"}, "ground_state": {"method": "r²SCAN+rVV10", "program": "dft", "energy_above_hull_meV_per_atom": 105, "magnetic_order": "none"}, "notes_on_the_results": {"notes": ["By Löwdin's projections, Sn's valence shell holds 1.95 s and 1.29 p electrons, of which the p orbital along the axis of Vzz holds 0.41 electrons, and the two across it 0.44 each on average. These counts move charge from anions to cations, so they compare only between sites with like neighbours, and to about 0.03 electron. In our tests an imbalance of under 0.2 electron followed the gradient poorly. In a few test crystals an s electron was worth about +3.6 mm/s of shift, and a p electron −0.4."]}, "run_times": {"this_property": ["r²SCAN+rVV10 single point with electric field gradients (18 atoms, 75 k-points): 15 s on 16 vCPUs (Intel Xeon).", "r²SCAN+rVV10 single point (18 atoms, 75 k-points): 16 s on 16 vCPUs (Intel Xeon).", "Together these used 8.3 vCPU-minutes."]}}